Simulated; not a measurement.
{"formula": "AcGaF6", "space_group": "R-3m", "property": "band gap under pressure", "method": {"name": "r²SCAN, from cells of slightly less and more volume with the shape and atoms relaxed, at 0 K", "program": "dft", "known_error": "In our tests of r²SCAN on nine mostly stiff crystals without moments, the gap's dE/d ln V was on average 1.0 eV from the measured one and its dE/dP 7 meV per GPa, though a soft crystal's error per GPa can be many times that."}, "notes": ["The slopes leave out spin–orbit coupling, which can change them.", "The remaining notes are on the crystal's structure and ground state.", "The gap of a halide in r²SCAN is typically 25 to 35% too narrow, by our tests."], "structure": {"cell": {"a": 7.144, "c": 6.942}, "sites": [["Ga", "3a", 0, 0, 0], ["Ac", "3b", 0, 0, 0.5], ["F", "18h", 0.1192, 0.8808, 0.1689]], "relaxed_in": "r²SCAN", "starting_structure": "a calculated one from the Open Quantum Materials Database"}, "values": {"gap_slope_with_pressure_meV_per_GPa": 57.2, "gap_slope_with_log_volume_eV": -6.32, "least_direct_gap_slope_with_log_volume_eV": -6.32, "hydrostatic_bulk_modulus_GPa": 111}, "ground_state": {"method": "r²SCAN", "program": "dft", "energy_above_hull_meV_per_atom": 1, "band_gap_eV": 7.17, "band_gap_with_spin_orbit_eV": 7.18, "magnetic_order": "none"}, "notes_on_the_results": {"notes": ["With 2% less and more volume (steps of 0.02 in ln V), and the shape and atoms relaxed, the pressure changes by +2.33 and −2.09 GPa, which is a bulk modulus of 111 GPa. Each 1% of volume changes a by 0.36% and c by 0.27%.", "The r²SCAN gap changes by +128 meV when squeezed and by −125 meV when stretched, so dE/d ln V is −6.32 eV and dE/dP is 57.2 meV per GPa.", "The gap stays direct, so the least direct gap has nearly the same slope."]}, "run_times": {"this_property": ["r²SCAN relaxation in a fixed cell, 4 runs (8 atoms, 432 k-points): from 21 s (1 step) to 54 s (4 steps) on 4 vCPUs (Intel Xeon), summing to 2.5 min.", "r²SCAN relaxation in a fixed cell (8 atoms, 432 k-points, 1 step): 12 s on 16 vCPUs (Intel Xeon).", "r²SCAN single point with band energies, 3 runs (8 atoms, 100 k-points, bands at 28 k-points): 7 to 10 s each on 4 vCPUs (Intel Xeon), summing to 27 s.", "Together these used 15 vCPU-minutes."]}}